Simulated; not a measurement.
{"formula": "Na2ZnBe2O4", "space_group": "C2/m", "property": "effective masses", "method": {"name": "r²SCAN without spin–orbit coupling or phonons, as the bare bands' conductivity masses, averaged over each edge's carriers at 300 K", "program": "The DFT code and BoltzTraP2 26.3.1", "known_error": "In our tests against HSE06 with spin–orbit coupling, r²SCAN's mean masses were 8% off for the electrons of 12 semiconductors and 13% off for the holes of nine, which were mostly too light."}, "notes": ["A carrier's mass is the harmonic mean over directions.", "The distance to the next band is the least at one k-point, among the states within 0.1 eV of the edge.", "The remaining notes are on the crystal's structure and ground state.", "The gap in r²SCAN is typically 20 to 30% too narrow, by our tests."], "values": {"electron_mass_mₑ": 0.44, "electron_masses_by_direction_mₑ": {"at 12° from [10−1]": 0.4, "along b": 0.44, "at 29° from [101]": 0.5}, "electron_density_of_states_mass_mₑ": 0.44, "effective_density_of_conduction_states_at_300_K_per_cm3": 7.3e+18, "conduction_bottom_at": "Γ", "distance_to_the_next_conduction_band_eV": 2.55, "hole_mass_mₑ": 1.7, "hole_masses_by_direction_mₑ": {"along b": 0.6, "at 19° from [10−1]": 11, "at 21° from [101]": 26}, "hole_density_of_states_mass_mₑ": 4.3, "effective_density_of_valence_states_at_300_K_per_cm3": 2.2e+20, "valence_top_at": "Γ", "distance_to_the_next_valence_band_eV": 1.29}, "structure": {"cell": {"a": 11.819, "b": 2.883, "c": 5.792, "beta": 115.7}, "sites": [["Na", "4i", 0.1194, 0, 0.5342], ["Zn", "2a", 0, 0, 0], ["Be", "4i", 0.3248, 0, 0.0173], ["O", "4i", 0.2221, 0, 0.1504], ["O", "4i", 0.469, 0, 0.2125]], "relaxed_in": "r²SCAN", "starting_structure": "a calculated one from the Alexandria database"}, "ground_state": {"method": "r²SCAN", "program": "dft", "energy_above_hull_meV_per_atom": 64, "magnetic_order": "none"}, "run_times": {"this_property": ["r²SCAN single point with band energies, 2 runs (9 atoms, 108 k-points): 16 s (bands at 253 k-points) and 19 s (bands at 162 k-points) on 4 vCPUs (Intel Xeon).", "r²SCAN single point with band energies, 3 runs (9 atoms, 108 k-points): from 5 s (bands at 279 k-points) to 6 s (bands at 320 k-points) on 16 vCPUs (Intel Xeon), summing to 16 s.", "BoltzTraP2, band interpolation and Boltzmann transport (9 atoms, 2 bands, 670 irreducible k-points): 11 s on 4 vCPUs (Intel Xeon).", "Together these used 7.3 vCPU-minutes."]}}